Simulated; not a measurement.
{"formula": "BiInTe", "space_group": "Pnma", "property": "effective masses", "method": {"name": "HSE06 with spin–orbit coupling and without phonons, as the bare bands' conductivity masses, averaged over each edge's carriers at 300 K", "program": "dft"}, "notes": ["Coordinates of k are in the reciprocal axes of the conventional cell.", "The remaining notes are on the crystal's structure and ground state.", "The ground state's two gaps alone don't show whether spin–orbit coupling has inverted the bands.", "Without spin–orbit coupling, the gap in r²SCAN+rVV10 of a compound of Pb, Bi or Po can be far wider than the real one, as it is in PbTe and Bi₂Te₃.", "With spin–orbit coupling a gap in r²SCAN+rVV10 is usually too narrow, unless the bands are inverted, so it needn't be nearer the real one than the gap without."], "caution": "Some of these results are doubtful; see the notes after them.", "values": {"electron_mass_mₑ": 0.19, "electron_mass_in_the_lightest_direction_mₑ": 0.12, "electron_mass_in_the_heaviest_direction_mₑ": 0.76, "electron_density_of_states_mass_mₑ": 0.31, "effective_density_of_conduction_states_at_300_K_per_cm3": 4.4e+18, "hole_mass_mₑ": 0.44, "hole_mass_in_the_lightest_direction_mₑ": 0.26, "hole_mass_in_the_heaviest_direction_mₑ": 3.6, "hole_density_of_states_mass_mₑ": 0.84, "effective_density_of_valence_states_at_300_K_per_cm3": 1.9e+19}, "structure": {"cell": {"a": 17.417, "b": 4.414, "c": 5.393}, "sites": [["Bi", "4c", 0.0322, 0.25, 0.1655], ["In", "4c", 0.1699, 0.25, 0.8651], ["Te", "4c", 0.3261, 0.25, 0.0216]], "relaxed_in": "r²SCAN+rVV10", "starting_structure": "a calculated one from the Open Quantum Materials Database"}, "ground_state": {"method": "r²SCAN+rVV10", "program": "dft", "energy_above_hull_meV_per_atom": 0, "magnetic_order": "none"}, "notes_on_the_results": {"notes": ["Electrons at 300 K, from the DFT code's levels in HSE06, with spin–orbit coupling. The sums are on a k-mesh of 8,448 points, which is filled where there are carriers. HSE06's levels were found at 70 distinct points, and give a gap of 0.35 eV. The electrons lie in two valleys near k = (0, 0, 0.18). Another minimum is 0.15 eV further from the gap, in two valleys near k = (0, 0, 0.44).", "Over all their valleys, the conductivity mass is 0.12 mₑ along a, 0.16 along b and 0.76 along c, with a harmonic mean of 0.19. The density-of-states mass is 0.31 mₑ, and so the complexity factor is 2.2, which is that mass over the conductivity mass's harmonic mean in all three directions, both unrounded, to the power 3/2. Among the calculated states within 0.1 eV of the edge and the valleys within 0.2 eV, the next band lies at least 0.14 eV higher at the same wavevector.", "HSE06 can misplace one valley against another by 0.1 eV. The assured values, the least that are left with any one moved that far, though none beyond 0.2 eV is moved towards the edge, are 0.31 mₑ for the density-of-states mass and 2.2 for the complexity factor. With such a move either way, of the farther valleys too, or with none, the conductivity mass is estimated at 0.12 to 0.13 mₑ in whichever direction is then lightest, and 0.76 to 0.82 in the heaviest.", "By our limits, HSE06 was made self-consistent on a thinned k-mesh here. In our tests such a mesh left light masses up to 7% off where the direct gap was under 0.8 eV.", "The least direct gap is only 0.37 eV. Light masses often go nearly as that gap, and then share HSE06's error in it. Their mean at 300 K can be well above the mass at the edge itself.", "Holes at 300 K, from the DFT code's levels in HSE06, with spin–orbit coupling. The sums are on a k-mesh of 3,840 points, which is filled where there are carriers. HSE06's levels were found at 40 distinct points, and give a gap of 0.35 eV. The holes lie in one valley at Γ. The valley that holds the edge is spread out in k, with states within 26 meV of the edge up to 0.19 Å⁻¹ from it.", "Over all their valleys, the conductivity mass is 0.26 mₑ along a, 0.36 along b and 3.58 along c, with a harmonic mean of 0.44. The density-of-states mass is 0.84 mₑ, and so the complexity factor is 2.7, which is that mass over the conductivity mass's harmonic mean in all three directions, both unrounded, to the power 3/2. Among the calculated states within 0.1 eV of the edge, the next band lies at least 0.23 eV lower at the same wavevector."], "on_the_method": {"known_error": "We have no test on so narrow a gap, and in our tests on 15 crystals without moments and with gaps over 1 eV, HSE06's electron masses were typically 10% from the measured ones, while holes' are less sure."}}, "run_times": {"this_property": ["HSE06 single point with band energies (12 atoms, 36 k-points, bands at 4 k-points): 30 s on 32 vCPUs (AMD EPYC).", "r²SCAN single point with band energies, 2 runs (12 atoms, 18 k-points, bands at 39 k-points): 23 to 24 s each on 4 vCPUs (AMD EPYC).", "r²SCAN+SOC single point with band energies, 44 runs (12 atoms, 18 k-points): from 17 s (bands at 2 k-points) to 79 s (bands at 33 k-points) on 32 vCPUs (AMD EPYC), summing to 36 min.", "HSE06+SOC single point with band energies, 18 runs (12 atoms, 18 k-points): from 96 s (bands at 4 k-points) to 3.2 min (bands at 8 k-points) on 32 vCPUs (AMD EPYC), summing to 44 min.", "Together these used 43 vCPU-hours."]}}